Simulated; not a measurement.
{"formula": "LaCF", "space_group": "C2/m", "property": "surface energy and work function", "of": {"face": "(1 0 0)", "termination": "F, with La at 1.19 Å beneath it as cut"}, "method": {"name": "r²SCAN on a slab", "program": "dft", "known_error": "In our r²SCAN tests, work functions were 0.2 eV too low on average and up to 0.7 (37 faces of 16 crystals), and five elements' mean surface energies within 21% of measurement; compounds' are untested."}, "notes": ["The surface stress is rough: in our test on one face of a metal, it went from 0.8 to 1.9 N/m with the mesh and the thickness.", "The cut isn't flat, but goes round some atoms.", "The cut breaks 14.3 La–F (2.57 to 2.77 Å) and 7.2 La–C (2.48 Å) bonds per nm², for the two new faces together.", "The slab is bare and stoichiometric. A learned potential (PET-OMat) chose its cut and starting positions, from which r²SCAN relaxed it. A reconstruction may have been missed, and no other thickness was tried."], "values": {"surface_energy_J_per_m2": 1.16, "work_function_eV": 2.35, "tensile_surface_stress_averaged_over_directions_N_per_m": 0.6, "outer_atoms_move_out_from_slab_middle_A": {"F": -0.43}}, "structure": {"cell": {"a": 7.171, "b": 4.001, "c": 6.983, "beta": 96.69}, "sites": [["La", "4i", 0.1508, 0, 0.2327], ["C", "4i", 0.4299, 0, 0.0545], ["F", "4i", 0.1823, 0, 0.6037]], "relaxed_in": "r²SCAN", "starting_structure": "a calculated one from the Open Quantum Materials Database", "slab": {"atoms": 24, "thickness_A": 14.2, "surface_cell": {"a": 4.0, "b": 6.98, "gamma": 90.0}}}, "ground_state": {"method": "r²SCAN", "program": "dft", "energy_above_hull_meV_per_atom": 0, "magnetic_order": "none"}, "notes_on_the_results": {"notes": ["Another cut of this face gives 1.16 J/m², as the mean of its two sides.", "Another cut of this face gives 1.24 J/m², as the mean of its two sides."]}, "run_times": {"this_property": ["The learned potential PET-OMat, first guess at the structure, which DFT may not use (6 atoms): 9 s on 4 vCPUs (AMD EPYC).", "The learned potential PET-OMat, screening and relaxations of candidate slabs, 3 runs (at most 112 atoms): from 35 s (1 face) to 96 s (13 faces) on 16 vCPUs (Intel Xeon), summing to 2.9 min.", "r²SCAN relaxation in a fixed cell, 5 runs (cell with vacuum): from 21 s (12 atoms, 81 k-points, 4 steps) to 2.2 min (24 atoms, 54 k-points, 8 steps) on 16 vCPUs, summing to 6.3 min.", "r²SCAN single point, 9 runs: from 10 s (6 atoms, 1,960 k-points) to 66 s (36 atoms, 64 k-points, cell with vacuum) on 16 vCPUs, summing to 5.7 min.", "Together these used 4.0 vCPU-hours.", "These runs were for 5 cuts of its faces together."]}}